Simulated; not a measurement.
{"formula": "Ag2ZnInS4", "space_group": "I-4", "property": "orbital make-up of the electronic states", "method": {"name": "r²SCAN, with Löwdin's projections of the states", "program": "our DFT code", "known_error": "In our tests on 61 crystals, our DFT code and VASP agreed within 0.05 eV on a centre and 1 point on a share nine times in ten, but another choice of orbitals often changes a share by 10 to 60% of itself, and typically moves a centre by 0.1 eV, or by 0.3 for an early metal's d and 0.7 for a metal's p."}, "notes": ["Our DFT code projects the states on free atoms' orbitals, made orthogonal by Löwdin's method, and our own script averages over energy, so counts and shares are approximate.", "A shell's centre is the mean energy of the middle 80% of its filled states, over all its element's atoms, and its marks are the means around their 10% and 90% points. Its count includes its share of the bonds, so a formally empty shell has one too.", "In our tests against measurement (in arXiv:1505.05245 and arXiv:2007.11150), r²SCAN put the d states of Zn and Cd 1.6 to 3.2 eV too high.", "Energies are from the Fermi level, and states are counted down to −12 eV, or −17 for Zn 3d, In 5s, In 5p and S 3p. A shell may have gaps between its marks, so its centre is a mean and needn't be a level. Weight in a distant band can pull a mark far out, and the centre too.", "Densities of states are of both spins, and are converged to about 5%, except beside narrow peaks and in dips. Those at the Fermi level are averaged over about 0.1 eV, so beside a steep edge they take in its tail.", "The rest of the states lies in shells that aren't named, such as most elements' outer s, or in no orbital, as between the atoms. Most metals' empty p shells aren't projected on, so their neighbours' counts and shares take in part of that weight.", "These states are calculated without spin–orbit coupling, which would split In 5p."], "structure": {"cell": {"a": 5.782, "c": 10.878}, "sites": [["Ag", "2a", 0, 0, 0], ["Ag", "2c", 0, 0.5, 0.25], ["Zn", "2b", 0, 0, 0.5], ["In", "2d", 0, 0.5, 0.75], ["S", "8g", 0.2336, 0.2386, 0.6193]], "relaxed_in": "r²SCAN", "starting_structure": "a calculated one from the Alexandria database"}, "values": {"filled_shells": {"Ag 4d": {"electrons_per_atom": 9.7, "centre_eV": -3.17, "lower_mark_eV": -4.3, "upper_mark_eV": -1.1}, "Zn 3d": {"electrons_per_atom": 10.0, "centre_eV": -6.37, "lower_mark_eV": -6.5, "upper_mark_eV": -5.5}, "In 5s": {"electrons_per_atom": 0.9, "centre_eV": -6.62, "lower_mark_eV": -13.1, "upper_mark_eV": -3.1}, "In 5p": {"electrons_per_atom": 1.6, "centre_eV": null, "lower_mark_eV": null, "upper_mark_eV": -1.4}, "S 3p": {"electrons_per_atom": 4.9, "centre_eV": -2.69, "lower_mark_eV": -5.2, "upper_mark_eV": -0.5}}, "states_at_the_fermi_level_per_eV_per_atom": 0.71, "mean_states_per_eV_per_atom_in_ranges_from_the_fermi_level": {"−1.5 to 0 eV": 0.81, "−0.3 to 0 eV": 0.77, "0 to 0.3 eV": 0.39, "0 to 1.5 eV": 0.085}, "shares_at_the_fermi_level_percent": {"S 3p": 69, "Ag 4d": 25, "Zn 3d": 1, "In 5p": 1, "the rest": 3}, "states_at_the_fermi_level_per_eV_per_atom_of_its_element": {"Ag 4d": 0.72, "Zn 3d": 0.058, "In 5s": 0.008, "In 5p": 0.051, "S 3p": 0.98}}, "ground_state": {"method": "r²SCAN", "program": "our DFT code", "energy_above_hull_meV_per_atom": 73, "magnetic_order": "none"}, "notes_on_the_results": {"notes": ["Part of In 5p lies far down, among the s bands, which pull its lower mark down to −12.6 eV, and can pull its centre too, which comes out at −5.92 eV, so neither is given as a value.", "Within 1.5 eV of the Fermi level the density of states, per eV and atom and averaged over about 0.1 eV, is highest (1.03) at −1.05 eV. Within 1.5 eV of the Fermi level it is lowest (0.000) at +1.15 eV."]}, "run_times": {"this_property": ["Our DFT code, r²SCAN single point with density of states (8 atoms, 7×7×7 k-mesh, 13×13×13 k-mesh for the density of states): 21 s on 16 vCPUs (AMD EPYC)."]}}